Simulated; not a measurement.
{"formula": "Sr2MnGaO5", "space_group": "Ima2", "property": "surface energy and band edges", "of": {"face": "(1 0 0)", "terminations": ["GaO, with O at 1.70 Å beneath it as cut", "O, with Sr at 0.55 Å beneath it as cut"]}, "method": {"name": "r²SCAN+U (U = 1.7 eV on Mn) on a slab, with HSE06 for the band edges that are marked so", "program": "dft"}, "notes": ["The cut breaks 6.8 Ga–O (1.84 Å) and 6.8 Sr–O (2.45 Å) bonds per nm², for the two new faces together.", "The slab's two sides differ, so its energy and stress are their means, and any pair of numbers is in the order of the terminations.", "The slab is bare and stoichiometric. A learned potential (PET-OMat) chose its cut and starting positions, from which r²SCAN+U relaxed it, with its middle held.", "The remaining notes are on the crystal's structure and ground state.", "In our tests on oxides, the gap in r²SCAN with a U missed measured ones by 0.5 eV on average, and was about as often too wide as too narrow.", "r²SCAN+U can choose the wrong magnetic order, or give one to a crystal that really has none."], "caution": "Some of these results are doubtful; see the notes after them.", "values": {"mean_surface_energy_J_per_m2": null, "ionisation_energy_eV": null, "electron_affinity_eV": null}, "structure": {"cell": {"a": 16.33, "b": 5.498, "c": 5.355}, "sites": [["Sr", "8c", 0.1122, 0.0134, 0], ["Mn", "4a", 0, 0, 0.5027], ["Ga", "4b", 0.25, 0.5695, 0.9601], ["O", "4b", 0.25, 0.6222, 0.6119], ["O", "8c", 0.0049, 0.7484, 0.7517], ["O", "8c", 0.1457, 0.0423, 0.5196]], "relaxed_in": "r²SCAN+U (U = 1.7 eV on Mn)", "starting_structure": "a measured one from the Crystallography Open Database", "slab": {"atoms": 54, "thickness_A": 24.5, "surface_cell": {"a": 5.35, "b": 5.5, "gamma": 90.0}}}, "ground_state": {"method": "r²SCAN+U", "program": "dft", "energy_above_hull_meV_per_atom": 0, "magnetic_order": "antiferromagnetic"}, "notes_on_the_results": {"notes": ["The slab, or the cell that it's set against, may not have kept the crystal's state of spins and orbitals, since the slab has under a quarter of that cell's gap. So its figures are unreliable, and none is given as a value.", "In the slab's middle, the orbitals that have a U started from the crystal's own filling. Near its faces they went on from a thinner slab's, which had started from that too. The free atoms were slightly shaken. Some or all of the outer Mn ions ended in another filling than the crystal's. The outer ions' other fillings weren't searched, and one may lie lower.", "The remaining notes are on the crystal's structure and ground state.", "Against the structure on which the magnetic orders were first compared, the lowest one's relaxation strains the crystal by up to 2.2% and shifts atoms by up to 0.06 Å."], "on_the_method": {"known_error": "None applies, since it gives no value."}}, "run_times": {"this_property": ["The learned potential PET-OMat, first guess at the structure, which DFT may not use (18 atoms): 8 s on 4 vCPUs (Intel Xeon).", "The learned potential PET-OMat, screening and relaxations of candidate slabs, 5 runs (at most 96 atoms): from 61 s (1 face) to 3.2 min (12 faces) on 16 vCPUs, summing to 9.6 min.", "r²SCAN+U single point, 31 runs (spin-polarised): from 40 s (36 atoms, 30 k-points) to 15 min (90 atoms, 55 k-points, cell with vacuum) on 16 vCPUs (AMD EPYC), summing to 2.1 h.", "r²SCAN+U single point, 4 runs (18 atoms, spin-polarised): from 41 s (48 k-points) to 68 s (56 k-points) on 4 vCPUs (AMD EPYC), summing to 3.8 min.", "r²SCAN+U single point, 4 runs (spin-polarised, cell with vacuum): from 8.7 min (72 atoms, 60 k-points) to 13 min (90 atoms, 55 k-points) on 32 vCPUs (AMD EPYC), summing to 45 min.", "r²SCAN+U relaxation in a fixed cell, 20 runs (spin-polarised): from 24 s (18 atoms, 56 k-points, 5 steps) to 39 min (90 atoms, 28 k-points, cell with vacuum, 16 steps) on 16 vCPUs (AMD EPYC), summing to 2.3 h.", "HSE06 single point with band energies (18 atoms, 32 k-points, bands at 3 k-points, spin-polarised): 76 s on 16 vCPUs (AMD EPYC).", "r²SCAN+U single point with band energies (18 atoms, 32 k-points, bands at 1 k-point, spin-polarised): 26 s on 4 vCPUs (AMD EPYC).", "r²SCAN+U single point with band energies, 2 runs (108 atoms, spin-polarised, cell with vacuum): 5.9 min (6 k-points, bands at 14 k-points) and 12 min (12 k-points, bands at 22 k-points) on 16 vCPUs (AMD EPYC).", "HSE06 single point (36 atoms, 16 k-points, spin-polarised, cell with vacuum): 55 min on 16 vCPUs (AMD EPYC).", "HSE06 single point, 2 runs (72 atoms, spin-polarised, cell with vacuum): 63 min (3 k-points) and 88 min (4 k-points) on 32 vCPUs (AMD EPYC).", "HSE06 single point, unfinished, 2 runs (54 atoms, 8 k-points, spin-polarised, cell with vacuum): 10 to 20 h each on 16 vCPUs (AMD EPYC).", "Together these used 678 vCPU-hours.", "These runs were for 8 cuts of its faces together."]}}